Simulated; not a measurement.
{"formula": "V8Cr2Ir", "space_group": "C2/m", "property": "plasma frequency and Fermi velocity", "method": {"name": "r²SCAN", "program": "The DFT code and BoltzTraP2 26.3.1", "known_error": "In our tests on 28 metals, its plasma frequencies missed the measured ones by 13% in the median and were mostly too high, most of all in the magnets Fe and FeSn, at 1.7 and 2.6 times the measured."}, "notes": ["BoltzTraP2 interpolated the bands from 9016 irreducible k-points. The sums over the Fermi surface are at 300 K, without spin–orbit coupling. The plasma frequency is Drude's, unscreened. All electrons are taken to have one mean free path λ, which isn't calculated. Correlations that make electrons heavier are left out.", "The remaining notes are on the crystal's structure and ground state.", "r²SCAN puts the magnetic metals Cr, Fe and Co too low in energy beside many of their compounds, so one that has been made can seem unstable, most of all where that element is among its competing phases."], "structure": {"cell": {"a": 12.269, "b": 4.144, "c": 6.463, "beta": 120.59}, "sites": [["V", "4i", 0.096, 0, 0.4604], ["V", "4i", 0.1832, 0, 0.9154], ["V", "4i", 0.3588, 0, 0.8057], ["V", "4i", 0.4511, 0, 0.2754], ["Cr", "4i", 0.2749, 0, 0.3647], ["Ir", "2a", 0, 0, 0]], "relaxed_in": "r²SCAN", "starting_structure": "a guess, made by putting other elements into another crystal's structure, and relaxing or resizing it with learned potentials"}, "values": {"plasma_frequency_eV": 4.41, "rms_fermi_velocity_1e5_m_per_s": 3.34, "resistivity_times_mean_free_path_1e-16_ohm_m2": 9.49, "lowest_plasma_frequency_eV": 4.06, "highest_plasma_frequency_eV": 4.78, "resistivity_times_mean_free_path_along_best_axis_1e-16_ohm_m2": 8.23, "resistivity_times_mean_free_path_along_worst_axis_1e-16_ohm_m2": 11.3}, "ground_state": {"method": "r²SCAN", "program": "dft", "energy_above_hull_meV_per_atom": 20, "magnetic_order": "none"}, "notes_on_the_results": {"notes": ["The plasma frequency is 4.78 eV along b, 4.36 at 20° from [101] and 4.06 at 19° from [10−1], with a root mean square of 4.41. On their own k-mesh, these sums have 0.86 states per eV and atom at the Fermi level.", "The resistivity times λ is 8.23 × 10⁻¹⁶ Ω m² along b, 9.41 at 13° from the normal to the bc plane and 11.3 at 13° from c, with a harmonic mean of 9.49."]}, "run_times": {"this_property": ["r²SCAN single point with band energies, 18 runs (11 atoms, 320 k-points): from 12 s (bands at 153 k-points) to 35 s (bands at 1,054 k-points) on 16 vCPUs (AMD EPYC), summing to 7.3 min.", "BoltzTraP2, band interpolation and Boltzmann transport, 4 runs (11 atoms): from 4 s (8 bands, 153 irreducible k-points) to 54 s (9 bands, 3,162 irreducible k-points) on 4 vCPUs (AMD EPYC), summing to 73 s.", "BoltzTraP2, band interpolation and Boltzmann transport (11 atoms, 9 bands, 9,016 irreducible k-points): 3.6 min on 32 vCPUs (AMD EPYC).", "Together these used 4.0 vCPU-hours."]}}